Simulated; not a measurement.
{"formula": "MgRhPt2B", "space_group": "P4/mmm", "property": "plasma frequency and Fermi velocity", "method": {"name": "r²SCAN", "program": "The DFT code and BoltzTraP2 26.3.1", "known_error": "In our tests on 28 metals, its plasma frequencies missed the measured ones by 13% in the median and were mostly too high, most of all in the magnets Fe and FeSn, at 1.7 and 2.6 times the measured."}, "notes": ["BoltzTraP2 interpolated the bands from 648 irreducible k-points. The sums over the Fermi surface are at 300 K, without spin–orbit coupling. The plasma frequency is Drude's, unscreened. All electrons are taken to have one mean free path λ, which isn't calculated. Correlations that make electrons heavier are left out."], "caution": "Some of these results are doubtful; see the notes after them.", "values": {"plasma_frequency_eV": 1.23, "rms_fermi_velocity_1e5_m_per_s": 3.48, "resistivity_times_mean_free_path_1e-16_ohm_m2": 133, "lowest_plasma_frequency_eV": 1.2, "highest_plasma_frequency_eV": 1.28, "resistivity_times_mean_free_path_along_best_axis_1e-16_ohm_m2": 101, "resistivity_times_mean_free_path_along_worst_axis_1e-16_ohm_m2": 158}, "structure": {"cell": {"a": 4.152, "c": 4.094}, "sites": [["Mg", "1a", 0, 0, 0], ["Rh", "1c", 0.5, 0.5, 0], ["Pt", "2e", 0, 0.5, 0.5], ["B", "1d", 0.5, 0.5, 0.5]], "relaxed_in": "r²SCAN", "starting_structure": "a calculated one from the Alexandria database"}, "ground_state": {"method": "r²SCAN", "program": "dft", "energy_above_hull_meV_per_atom": 74, "magnetic_order": "none"}, "notes_on_the_results": {"notes": ["The plasma frequency is 1.20 eV in the ab plane and 1.28 along c, with a root mean square of 1.23. On their own k-mesh, these sums have 0.067 states per eV and atom at the Fermi level.", "The resistivity times λ is 158 × 10⁻¹⁶ Ω m² in the ab plane and 101 along c, with a harmonic mean of 133.", "In this method it has few carriers, whose number rests on a slight overlap of the bands, so these figures are only rough."]}, "run_times": {"this_property": ["r²SCAN single point with band energies, 4 runs (5 atoms, 588 k-points): from 7 s (bands at 112 k-points) to 14 s (bands at 320 k-points) on 4 vCPUs (AMD EPYC), summing to 39 s.", "r²SCAN single point with band energies (5 atoms, 588 k-points, bands at 648 k-points): 7 s on 16 vCPUs (AMD EPYC).", "BoltzTraP2, band interpolation and Boltzmann transport, 3 runs (5 atoms, 4 bands): from 5 s (112 irreducible k-points) to 6 s (648 irreducible k-points) on 4 vCPUs (AMD EPYC), summing to 16 s.", "Together these used 5.5 vCPU-minutes."]}}